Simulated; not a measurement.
{"formula": "VS2", "space_group": "P6_3mc", "property": "electric field gradients and quadrupole couplings", "method": {"name": "r²SCAN+rVV10", "program": "dft", "known_error": "In our tests on 74 crystals, none a known magnet or with a U, 83 quadrupole couplings lay typically 10% from the measured ones, but small ones can be far off, and in four salts with nearly degenerate d orbitals Fe's Mössbauer splittings were mostly 1.6 to 3 times too large."}, "notes": ["The gradients are for atoms at rest. Vzz is the tensor's principal value of largest size. A coupling is the size of eQVzz/h, for the isotope's tabulated quadrupole moment Q (Stone, IAEA, INDC(NDS)-0833, 2021). A site's number counts its element's sites in the structure's order.", "The gradients are those of the magnetic state, whose order, uneven filling of the orbitals or slight distortion can give a site a gradient or an asymmetry that the structure's symmetry forbids. Where it makes a site's atoms differ, the largest is given. An NQR line leaves out the hyperfine field of that order, which would split it.", "The remaining notes are on the crystal's structure and ground state.", "r²SCAN+rVV10 can choose the wrong magnetic order, or give one to a crystal that really has none."], "caution": "The crystal's structure or ground state is in some doubt; see the notes after the results.", "structure": {"cell": {"a": 3.176, "c": 24.196}, "sites": [["V", "2b", "1/3", "2/3", 0], ["V", "2b", "1/3", "2/3", 0.2492], ["S", "2a", 0, 0, 0.061], ["S", "2a", 0, 0, 0.4387], ["S", "2b", "1/3", "2/3", 0.6881], ["S", "2b", "1/3", "2/3", 0.8104]], "relaxed_in": "r²SCAN+rVV10", "starting_structure": "a calculated one from the Open Quantum Materials Database"}, "values": {"sites": {"V1": {"Vzz_1e21_V_per_m2": -5.95, "asymmetry": 0.0, "Vzz_axis": "along c", "isotope": "51V", "quadrupole_coupling_size_MHz": 7.48, "highest_NQR_line_MHz": 1.6}, "V2": {"Vzz_1e21_V_per_m2": -5.94, "asymmetry": 0.0, "Vzz_axis": "along c", "isotope": "51V", "quadrupole_coupling_size_MHz": 7.47, "highest_NQR_line_MHz": 1.6}, "S1": {"Vzz_1e21_V_per_m2": -5.07, "asymmetry": 0.0, "isotope": "33S", "quadrupole_coupling_size_MHz": 8.5, "highest_NQR_line_MHz": 4.25}, "S2": {"Vzz_1e21_V_per_m2": -5.19, "asymmetry": 0.0, "isotope": "33S", "quadrupole_coupling_size_MHz": 8.71, "highest_NQR_line_MHz": 4.35}, "S3": {"Vzz_1e21_V_per_m2": -5.11, "asymmetry": 0.0, "isotope": "33S", "quadrupole_coupling_size_MHz": 8.58, "highest_NQR_line_MHz": 4.29}, "S4": {"Vzz_1e21_V_per_m2": -5.3, "asymmetry": 0.0, "isotope": "33S", "quadrupole_coupling_size_MHz": 8.9, "highest_NQR_line_MHz": 4.45}}}, "ground_state": {"method": "r²SCAN+rVV10", "program": "dft", "energy_above_hull_meV_per_atom": 13, "magnetic_order": "ferrimagnetic", "kind_of_order_is_decided_in_this_method": false}, "notes_on_the_results": {"notes": ["By Löwdin's projections, V1's d orbitals hold 3.79 electrons, and dxy + dx²−y² − (dxz + dyz)/2 − dz² is −0.11, with z along the axis of Vzz; V2's d orbitals hold 3.79 electrons, and dxy + dx²−y² − (dxz + dyz)/2 − dz² is −0.11, with z along the axis of Vzz. These counts move charge from anions to cations, so they compare only between sites with like neighbours, and to about 0.03 electron. A positive imbalance makes Vzz more positive, but uneven p orbitals, which aren't counted, often outweigh it.", "The remaining notes are on the crystal's structure and ground state.", "The crystal's relaxation began in space group C222_1 with 12 atoms in the primitive cell, and didn't keep that symmetry, though it ended within 0.03 Å of some that it had lacked.", "The magnetic order is undecided, since the lowest states are too close to rank with confidence. Its opposed V moments are equal, as in an antiferromagnet, and it counts as ferrimagnetic only because no symmetry relates their sites.", "Calculated moments can open a gap as narrow as this crystal's in one that is really a metal, as r²SCAN's do in TaSe₂, though a real gap may also be wider."]}, "run_times": {"this_property": ["r²SCAN+rVV10 single point with electric field gradients, 2 runs (12 atoms, spin-polarised): 2.6 min (512 k-points) and 4.5 min (1,040 k-points) on 16 vCPUs (Intel Xeon).", "r²SCAN+rVV10 single point (12 atoms, 512 k-points, spin-polarised): 1.9 min on 16 vCPUs (AMD EPYC).", "Together these used 2.4 vCPU-hours."]}}